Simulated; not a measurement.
{"formula": "Tl2B12H12", "space_group": "Fm-3", "property": "orbital make-up of the electronic states", "method": {"name": "r²SCAN, with Löwdin's projections of the states", "program": "our DFT code", "known_error": "In our tests on 61 crystals, our DFT code and VASP agreed within 0.05 eV on a centre and 1 point on a share nine times in ten, but another choice of orbitals often changes a share by 10 to 60% of itself, and typically moves a centre by 0.1 eV, or by 0.3 for an early metal's d and 0.7 for a metal's p."}, "notes": ["Our DFT code projects the states on free atoms' orbitals, made orthogonal by Löwdin's method, and our own script averages over energy, so counts and shares are approximate.", "A shell's centre is the mean energy of the middle 80% of its filled states, over all its element's atoms, and its marks are the means around their 10% and 90% points. Its count includes its share of the bonds, so a formally empty shell has one too.", "Energies are from the valence-band top, and states are counted down to −12 eV, or −17 for Tl 6s, Tl 6p and B 2p. A shell may have gaps between its marks, so its centre is a mean and needn't be a level. Weight in a distant band can pull a mark far out, and the centre too.", "The shares of the highest filled and the lowest empty state are means over any states that are degenerate with them. Those within 0.3 eV can differ, since a flatter band nearby can outweigh that state.", "The rest of the states lies in shells that aren't named, such as most elements' outer s, or in no orbital, as between the atoms.", "These states are calculated without spin–orbit coupling, which would split Tl 6p.", "The remaining notes are on the crystal's structure and ground state.", "The gap in r²SCAN is typically 20 to 30% too narrow, by our tests.", "With spin–orbit coupling a gap in r²SCAN is usually too narrow, so it needn't be nearer the real one than the gap without."], "values": {"filled_shells": {"Tl 6s": {"electrons_per_atom": 1.9, "centre_eV": -2.55, "lower_mark_eV": -4.8, "upper_mark_eV": -0.8}, "Tl 6p": {"electrons_per_atom": 0.4, "centre_eV": -3.28, "lower_mark_eV": -7.8, "upper_mark_eV": -0.8}, "B 2p": {"electrons_per_atom": 2.4, "centre_eV": -2.77, "lower_mark_eV": -8.3, "upper_mark_eV": -0.6}, "H 1s": {"electrons_per_atom": 0.9, "centre_eV": -2.93, "lower_mark_eV": -6.2, "upper_mark_eV": -0.7}}, "shares_within_0.3_eV_of_the_valence_band_top_percent": {"B 2p": 75, "Tl 6s": 21, "H 1s": 2, "the rest": 2}, "shares_within_0.3_eV_of_the_conduction_band_bottom_percent": {"Tl 6p": 75, "B 2p": 18, "H 1s": 1, "the rest": 6}, "shares_of_the_highest_filled_state_percent": {"B 2p": 74, "Tl 6s": 25, "the rest": 2}, "shares_of_the_lowest_empty_state_percent": {"Tl 6p": 71, "B 2p": 25, "the rest": 4}}, "structure": {"cell": {"a": 10.707}, "sites": [["Tl", "8c", 0.25, 0.25, 0.25], ["B", "48h", 0, 0.0825, 0.1344], ["H", "48h", 0, 0.1399, 0.2306]], "relaxed_in": "r²SCAN", "starting_structure": "a calculated one from the Materials Project"}, "ground_state": {"method": "r²SCAN", "program": "our DFT code", "energy_above_hull_meV_per_atom": 0, "magnetic_order": "none"}, "run_times": {"this_property": ["Our DFT code, r²SCAN single point with density of states (26 atoms, 4×4×4 k-mesh, 9×9×9 k-mesh for the density of states): 9 s on 16 vCPUs (AMD EPYC)."]}}